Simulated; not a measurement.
{"material": "amorphous SiO₂/largely crystalline HfO₂ with an oxide layer of 75% Y and 25% B", "family": "dipole layers between amorphous silica and largely crystalline hafnia", "design": {"dopant": "Y", "codopant": "B", "share": 25}, "added_cations_1e14_per_cm2": {"B": 1.81, "Y": 5.44}, "method": "Learned potentials made this structure. NEP89 quenched the two films, and PET-MAD relaxed them, and then, with every mass set to 25 u, melted the middle of the stack at 5000 K, held it at 3200 K for 4.5 ps, cooled it to 1400 K in 9 ps and then to 100 K, and relaxed it. r²SCAN at 500 eV (PAW, Γ point, dipole correction) then relaxed it for up to 12 steps, towards 0.12 eV/Å. Atoms tagged 0 stayed where the potentials put them, and those tagged 2 moved as one body. The undoped stacks' and crystalline oxides' values were calculated beforehand in the DFT code, with the same PAW files. A threshold shift is the vacuum step of a blank, which is the same stack with a layer of HfO₂, less this stack's.", "check_against_measurements": "This method missed its check: for six elements, differences between mean shifts were 0.32 V off, where 0.25 was allowed and predicting no change gives 0.44. That supports a large change's direction, and not its size. The other quantities are unchecked. No measured shift was compared for B. Measured with Y alone, in other stacks: −0.14 V for 0.1 nm of its oxide, and −0.22 V for 0.7 nm (Zheng et al., IEEE Transactions on Electron Devices, 2022).", "limits": "There is no silicon channel, gate metal or fixed charge, and the layer was put at the interface by hand. The potentials have no explicit long-range electrostatics. PET-MAD's energies favour large dipoles more than r²SCAN's do, so it probably exaggerates differences between layers. The slab's free faces can set its gap. The melt's height is fixed by an assumed volume for each oxide, which the added thickness mostly repeats.", "note": "This is one small glass. Its step scatters from glass to glass by 0.6 to 1.2 V, depending on the layer, so only the mean of many is a prediction. A state's shares are as the DFT code divides it among the atoms, and another division would give other shares.", "zero_of_the_shifts": "The blank only adds HfO₂ to HfO₂, which should shift nothing, yet its vacuum step lies 0.26 ± 0.05 V from that of the stack with no layer, for an unknown cause. So the zero of these shifts is unsure by about that much, and those from the blank were mostly more negative than the measured ones.", "threshold_shift_of_all_cells_V": {"mean": -0.289, "standard_error": 0.069, "cells": 127, "mean_from_the_stack_with_no_layer": -0.021}, "r2SCAN": {"vacuum_step_hafnia_less_silica_eV": -0.501, "slab_gap_eV": 4.167, "highest_filled_state_shares": {"O": 0.95, "Si": 0.0, "Hf": 0.05, "Y": 0.0, "B": 0.0}, "lowest_empty_state_shares": {"O": 0.55, "Si": 0.07, "Hf": 0.13, "Y": 0.25, "B": 0.0}, "threshold_shift_V": -0.233, "largest_force_left_eV_per_angstrom": 0.303, "dopants": {"B": {"effective_coordination_number": 2.83, "oxygen_bond_angstrom": 1.37, "share_of_its_oxygens_on_Si": 0.17, "share_of_its_oxygens_on_Hf": 0.67}, "Y": {"effective_coordination_number": 4.96, "oxygen_bond_angstrom": 2.237, "share_of_its_oxygens_on_Si": 0.47, "share_of_its_oxygens_on_Hf": 0.57}}, "Si_O_Si_bridges": 40, "oxygens_on_one_Si": 16, "O_O_bonds": 0}, "structure_from_the_learned_potentials": {"cell_angstrom": [10.5, 10.5, 29.0], "elements": "O O Si O O O O O O O Si O O O Si Si O O Si Si O O Si Si O O Si O Si Si O Si Si Si Si Si O Si Si O Si O Si O O O O O Si O O O O O O Si O O O O O O O Si O O Si O O O O O O Hf Hf Hf O O O Hf O O O O O Hf O O O Hf Hf Hf O O O Hf O O O O O Hf O O O O O O O Hf O O O O Hf O Hf O O Hf Hf O O O Hf O O O O O Hf O Hf Hf Hf Hf O Hf O O O Hf O Hf Y O O O B O O B Y O Y O O Y O O Y O Y O", "tags": "10100010110100101111011010000011100011111111101011110000100000100001011122112221211122111112122221211212212122121111121221112222222111121112222111111111111111111111", "positions_angstrom": [[8.898, 8.915, 9.998], [10.096, 2.97, 6.037], [4.965, 1.714, 14.17], [10.276, 7.886, 8.16], [8.275, 9.634, 7.517], [0.673, 5.413, 7.279], [8.233, 5.489, 10.295], [6.567, 9.819, 5.372], [1.153, 6.152, 9.711], [9.321, 0.94, 10.298], [7.968, 6.648, 6.386], [2.034, 8.385, 13.326], [10.433, 0.871, 7.582], [6.603, 4.826, 8.378], [6.275, 0.024, 12.224], [10.237, 1.318, 6.027], [2.051, 0.445, 16.641], [7.972, 6.856, 12.604], [8.323, 1.938, 11.113], [1.843, 5.091, 10.773], [8.426, 7.992, 5.53], [3.075, 1.679, 11.053], [3.046, 7.242, 12.84], [3.906, 7.888, 7.936], [2.679, 6.087, 11.808], [9.047, 0.356, 5.403], [1.273, 0.52, 8.413], [5.052, 3.951, 6.556], [8.095, 9.594, 5.904], [8.754, 8.41, 8.469], [6.151, 5.061, 12.129], [5.118, 8.265, 10.71], [3.091, 2.565, 9.678], [2.573, 0.771, 5.873], [4.541, 2.48, 7.007], [5.128, 10.182, 6.037], [6.388, 2.572, 14.118], [8.318, 6.122, 14.083], [10.012, 10.012, 10.514], [7.272, 9.738, 13.168], [7.153, 6.058, 11.396], [4.139, 8.18, 12.036], [6.748, 4.915, 16.338], [2.914, 4.162, 9.952], [7.097, 5.536, 17.793], [2.347, 10.496, 7.308], [5.695, 9.739, 10.911], [4.578, 6.407, 7.787], [8.041, 4.3, 9.173], [1.06, 4.115, 11.774], [6.246, 7.165, 10.577], [7.753, 3.009, 10.058], [7.896, 7.128, 7.955], [5.435, 1.147, 6.719], [3.135, 2.264, 6.211], [9.962, 4.317, 6.999], [6.92, 1.298, 11.541], [4.354, 2.448, 8.614], [2.32, 7.533, 7.697], [6.473, 6.124, 6.029], [8.878, 5.3, 6.276], [1.109, 0.936, 5.192], [4.073, 8.38, 9.477], [0.96, 6.769, 8.173], [9.624, 3.639, 8.446], [4.681, 8.892, 6.922], [5.628, 5.337, 7.18], [1.784, 1.963, 8.915], [3.78, 10.468, 5.113], [0.049, 9.689, 11.974], [8.888, 4.672, 13.749], [0.978, 10.034, 9.678], [5.705, 5.724, 21.876], [6.96, 2.222, 23.458], [8.576, 2.836, 14.368], [6.563, 1.358, 16.788], [8.428, 5.726, 22.063], [5.706, 2.223, 21.876], [5.668, 0.473, 23.832], [3.442, 7.585, 18.459], [5.666, 7.479, 23.832], [4.644, 5.964, 18.134], [8.309, 1.118, 15.792], [0.02, 2.41, 14.892], [0.413, 3.975, 23.824], [9.545, 7.474, 22.351], [9.649, 0.575, 20.304], [2.026, 8.896, 19.005], [4.062, 2.12, 18.205], [3.204, 0.295, 18.469], [10.254, 0.979, 16.5], [6.962, 9.221, 23.458], [6.562, 2.938, 17.909], [3.181, 2.225, 22.072], [5.709, 9.219, 21.874], [9.543, 3.974, 22.35], [0.414, 0.474, 23.825], [9.767, 5.412, 18.167], [8.43, 9.223, 22.064], [7.073, 3.986, 19.985], [4.573, 7.471, 20.181], [4.292, 7.477, 22.362], [1.576, 3.711, 19.223], [8.11, 7.472, 23.881], [2.855, 3.974, 23.884], [6.58, 0.576, 18.558], [5.667, 3.977, 23.833], [4.496, 4.034, 20.105], [8.108, 3.974, 23.876], [1.705, 9.223, 23.457], [9.669, 3.902, 20.245], [0.413, 7.474, 23.825], [7.324, 7.118, 19.948], [1.614, 0.739, 19.566], [8.43, 3.979, 18.425], [9.74, 2.334, 18.003], [0.34, 2.218, 19.775], [0.456, 5.718, 21.868], [4.537, 0.513, 20.212], [1.706, 5.722, 23.456], [6.962, 5.724, 23.457], [2.079, 6.159, 18.71], [9.797, 7.399, 20.129], [4.973, 0.976, 15.613], [9.544, 0.475, 22.352], [3.178, 9.227, 22.072], [2.854, 0.475, 23.887], [3.179, 5.726, 22.07], [0.453, 2.222, 21.87], [8.11, 0.473, 23.879], [4.294, 0.475, 22.363], [8.426, 8.981, 19.147], [0.108, 9.478, 19.531], [1.958, 9.639, 15.131], [5.898, 5.648, 19.702], [4.295, 3.977, 22.36], [6.898, 5.891, 14.959], [5.58, 2.328, 19.655], [10.256, 10.003, 17.713], [0.455, 9.22, 21.87], [8.426, 2.223, 22.063], [1.707, 2.224, 23.456], [2.853, 7.474, 23.885], [0.509, 5.471, 19.626], [6.135, 9.25, 19.664], [2.675, 5.359, 15.976], [0.052, 9.906, 15.053], [4.514, 9.282, 18.026], [2.945, 6.553, 15.502], [9.098, 2.292, 12.481], [2.748, 7.812, 16.053], [8.487, 7.757, 19.658], [2.656, 10.19, 11.82], [5.274, 4.339, 16.066], [5.053, 4.671, 13.921], [2.18, 0.537, 13.664], [8.013, 3.859, 16.16], [1.549, 2.672, 13.3], [3.658, 6.538, 14.181], [3.779, 2.826, 13.88], [3.303, 4.289, 17.851], [9.254, 7.196, 14.764], [9.197, 8.955, 13.591], [4.909, 0.519, 13.015]]}, "structure_after_r2SCAN": {"cell_angstrom": [10.5, 10.5, 29.0], "elements": "O O Si O O O O O O O Si O O O Si Si O O Si Si O O Si Si O O Si O Si Si O Si Si Si Si Si O Si Si O Si O Si O O O O O Si O O O O O O Si O O O O O O O Si O O Si O O O O O O Hf Hf Hf O O O Hf O O O O O Hf O O O Hf Hf Hf O O O Hf O O O O O Hf O O O O O O O Hf O O O O Hf O Hf O O Hf Hf O O O Hf O O O O O Hf O Hf Hf Hf Hf O Hf O O O Hf O Hf Y O O O B O O B Y O Y O O Y O O Y O Y O", "tags": "10100010110100101111011010000011100011111111101011110000100000100001011122112221211122111112122221211212212122121111121221112222222111121112222111111111111111111111", "positions_angstrom": [[8.898, 8.992, 9.962], [10.096, 2.97, 6.037], [5.047, 1.953, 14.102], [10.276, 7.886, 8.16], [8.275, 9.634, 7.517], [0.673, 5.413, 7.279], [8.365, 5.57, 10.155], [6.567, 9.819, 5.372], [1.087, 6.185, 9.701], [9.461, 1.038, 10.216], [7.968, 6.648, 6.386], [2.221, 8.565, 13.133], [10.433, 0.871, 7.582], [6.603, 4.826, 8.378], [6.244, 0.062, 12.188], [10.237, 1.318, 6.027], [1.965, 0.602, 16.463], [8.16, 6.996, 12.425], [8.388, 1.942, 11.033], [1.809, 5.124, 10.713], [8.426, 7.992, 5.53], [3.115, 1.854, 11.053], [3.07, 7.257, 12.765], [3.906, 7.888, 7.936], [2.616, 6.133, 11.736], [9.047, 0.356, 5.403], [1.273, 0.52, 8.413], [5.052, 3.951, 6.556], [8.095, 9.594, 5.904], [8.754, 8.41, 8.469], [6.244, 5.279, 11.862], [5.17, 8.243, 10.691], [3.074, 2.645, 9.636], [2.573, 0.771, 5.873], [4.541, 2.48, 7.007], [5.128, 10.182, 6.037], [6.441, 2.797, 13.896], [8.471, 6.267, 13.906], [10.037, 10.058, 10.498], [7.082, 9.669, 13.162], [7.32, 6.247, 11.222], [4.426, 7.854, 12.08], [6.708, 5.193, 16.085], [2.882, 4.251, 9.826], [6.921, 5.754, 17.588], [2.347, 10.496, 7.308], [5.348, 9.834, 10.995], [4.578, 6.407, 7.787], [8.068, 4.317, 9.15], [1.049, 4.11, 11.679], [6.516, 7.45, 10.399], [7.747, 3.066, 10.077], [7.896, 7.128, 7.955], [5.435, 1.147, 6.719], [3.135, 2.264, 6.211], [9.962, 4.317, 6.999], [7.056, 1.099, 11.323], [4.354, 2.448, 8.614], [2.32, 7.533, 7.697], [6.473, 6.124, 6.029], [8.878, 5.3, 6.276], [1.109, 0.936, 5.192], [4.085, 8.33, 9.49], [0.96, 6.769, 8.173], [9.624, 3.639, 8.446], [4.681, 8.892, 6.922], [5.628, 5.337, 7.18], [1.791, 1.968, 8.901], [3.78, 10.468, 5.113], [-0.089, 9.751, 11.992], [9.011, 4.805, 13.591], [1.006, 10.024, 9.669], [5.428, 5.939, 21.702], [6.682, 2.437, 23.283], [8.622, 3.009, 14.284], [6.636, 1.381, 16.762], [8.151, 5.941, 21.888], [5.428, 2.438, 21.701], [5.39, 0.688, 23.658], [3.229, 7.793, 18.25], [5.389, 7.694, 23.657], [4.419, 6.151, 17.948], [8.324, 1.275, 15.635], [0.064, 2.563, 14.803], [0.136, 4.19, 23.65], [9.267, 7.689, 22.176], [9.406, 0.764, 20.116], [1.854, 9.141, 18.844], [3.854, 2.346, 18.07], [3.039, 0.497, 18.35], [10.294, 1.149, 16.392], [6.685, 9.436, 23.283], [6.424, 3.058, 17.625], [2.903, 2.44, 21.897], [5.431, 9.434, 21.7], [9.265, 4.189, 22.175], [0.136, 0.689, 23.65], [9.59, 5.621, 17.976], [8.152, 9.438, 21.889], [6.804, 4.172, 19.738], [4.342, 7.679, 19.994], [4.015, 7.692, 22.188], [1.317, 3.941, 19.154], [7.832, 7.687, 23.706], [2.577, 4.189, 23.71], [6.449, 0.812, 18.619], [5.389, 4.192, 23.658], [4.256, 4.259, 19.939], [7.83, 4.189, 23.702], [1.428, 9.438, 23.283], [9.38, 4.127, 20.061], [0.135, 7.689, 23.65], [7.097, 7.313, 19.779], [1.304, 0.986, 19.212], [8.244, 4.2, 18.212], [9.56, 2.523, 17.812], [0.068, 2.44, 19.63], [0.179, 5.933, 21.694], [4.26, 0.723, 20.052], [1.429, 5.937, 23.282], [6.684, 5.939, 23.283], [1.875, 6.401, 18.676], [9.55, 7.611, 19.944], [5.083, 1.191, 15.525], [9.266, 0.69, 22.177], [2.9, 9.442, 21.897], [2.576, 0.69, 23.712], [2.901, 5.941, 21.896], [0.175, 2.437, 21.695], [7.832, 0.688, 23.705], [4.017, 0.69, 22.188], [8.178, 9.161, 18.903], [-0.118, 9.686, 19.328], [1.937, 9.758, 14.982], [5.645, 5.86, 19.523], [4.017, 4.192, 22.186], [6.995, 6.125, 14.7], [5.388, 2.539, 19.462], [10.045, 10.103, 17.488], [0.178, 9.434, 21.695], [8.149, 2.438, 21.889], [1.43, 2.439, 23.282], [2.575, 7.689, 23.71], [0.258, 5.709, 19.489], [5.914, 9.417, 19.546], [2.378, 5.461, 15.962], [0.064, 10.096, 14.903], [4.357, 9.497, 17.852], [2.768, 6.592, 15.43], [9.043, 2.306, 12.449], [2.643, 7.9, 15.932], [8.251, 7.954, 19.451], [3.026, 10.362, 11.783], [5.243, 4.671, 15.745], [5.123, 4.863, 13.635], [2.292, 0.65, 13.572], [7.97, 4.116, 15.986], [1.627, 2.768, 13.253], [3.481, 6.49, 14.142], [3.838, 3.011, 13.785], [3.018, 4.476, 17.838], [9.404, 7.328, 14.616], [9.109, 9.141, 13.586], [4.954, 0.746, 12.955]]}, "run_times": ["melt and quench of 2 cells with the learned potential PET-MAD, 64 runs (164 atoms): 1,966 to 5,581 s each on 4 vCPUs (AMD EPYC, Intel Xeon).", "r²SCAN relaxation, 127 runs (164 atoms): 121 to 955 s each on 16 vCPUs (AMD EPYC, Intel Xeon).", "HSE06 single point, 4 runs (164 atoms): 541 to 671 s each on 16 vCPUs (AMD EPYC)."]}